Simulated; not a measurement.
{"formula": "GaAlSb2", "space_group": "R3m", "property": "lattice thermal conductivity", "of": {"temperature_K": 600}, "method": {"name": "the phonons' Boltzmann equation with three-phonon, four-phonon and isotope scattering, and wave-like tunnelling between branches, on forces from r²SCAN+rVV10", "program": "The DFT code, phono3py 4.13 and FourPhonon 1.3, with our own scripts for the force constants", "known_error": "In our test of r²SCAN near 300 K on 44 crystals that are bonded in three dimensions, it lay typically 13% above single crystals' measured values and 50% above polycrystals', and one in ten was off by a factor of 2."}, "notes": ["Ga and Al are ordered here on sites with like surroundings, over which a real sample may mix them at random. The conductivity is the ordered model's. Scattering by disorder is left out, so the disordered alloy's may be several times lower, above all where it mixes unlike masses.", "The conductivity is a mean over directions, for the perfect lattice as it is at 0 K, whether or not that survives to this temperature.", "The force constants were fitted to the forces in 150 randomly displaced supercells, with Born charges found by perturbation theory with r²SCAN.", "The strongest bonds set the cubic forces' share, which says little of a loosely held atom.", "The carriers' medians are weighted by the heat that each mode carries, and that of the free path needn't be the product of the other two. These medians follow whichever modes still carry the heat, so more scattering can raise them.", "Branches are counted from the lowest at each wavevector.", "The phonons' mesh has 3,249 wavevectors, and a listed mode's share of the heat is that of all its equivalent wavevectors together. The modes nearest Γ also stand for the longer waves that the mesh misses, so their shares, and those of the lowest frequencies, depend on the mesh. The four-phonon rates are sampled at random, so the lifetime and share of a mode that is scattered mostly that way can be far off.", "The grains' walls are taken to scatter every phonon.", "Wavevectors q are in the reciprocal axes of the conventional cell.", "The values leave out spin–orbit coupling.", "The remaining notes are on the crystal's structure and ground state.", "Without spin–orbit coupling, a narrow gap in r²SCAN+rVV10 of a compound of Sb, Te, Hg or Tl can be too wide as well as too narrow.", "With spin–orbit coupling a gap in r²SCAN+rVV10 is usually too narrow, so it needn't be nearer the real one than the gap without."], "values": {"conductivity_W_per_m_K": 17, "conductivity_by_axis_W_per_m_K": {"a": 17, "b": 17, "c": 16}, "isotopically_pure_conductivity_W_per_m_K": 17, "conductivity_in_100_nm_grains_W_per_m_K": 6.3, "lattice_thermal_diffusivity_mm2_per_s": 12, "isochoric_heat_capacity_MJ_per_m3_K": 1.41, "heat_carriers": {"median_free_path_nm": 340, "median_speed_km_per_s": 2.4, "median_lifetime_ps": 150, "percent_of_heat_capacity_that_carries_half_the_heat": 0.87}, "frequency_below_which_heat_is_carried_cm-1": {"50%": 38, "90%": 85}, "percent_of_heat_by_frequency_cm-1": {"0 to 20": 9, "20 to 40": 44, "40 to 60": 25, "60 to 80": 10, "80 to 100": 7, "100 to 120": 3, "over 120": 3}, "percent_of_heat_by_branch": {"1": 27, "2": 32, "3": 22, "4": 7, "5": 9, "6": 1, "7 to 12": 1}, "modes_that_carry_the_most_heat": [{"branch": 3, "at": "q = (1/19, 0, 1/3)", "equivalent_wavevectors": 6, "frequency_cm-1": 30, "speed_km_per_s": 4.2, "lifetime_ps": 320, "percent_of_heat": 3.6}, {"branch": 3, "at": "q = (1/19, 0, 0)", "equivalent_wavevectors": 6, "frequency_cm-1": 22, "speed_km_per_s": 4.7, "lifetime_ps": 240, "percent_of_heat": 3.5}, {"branch": 3, "at": "q = (0, 1/19, 1/3)", "equivalent_wavevectors": 6, "frequency_cm-1": 32, "speed_km_per_s": 4.3, "lifetime_ps": 200, "percent_of_heat": 2.4}, {"branch": 3, "at": "q = (0, 0, 1/3)", "equivalent_wavevectors": 2, "frequency_cm-1": 25, "speed_km_per_s": 4.7, "lifetime_ps": 360, "percent_of_heat": 2.3}, {"branch": 3, "at": "q = (1/19, 1/19, 0)", "equivalent_wavevectors": 6, "frequency_cm-1": 36, "speed_km_per_s": 4.2, "lifetime_ps": 230, "percent_of_heat": 2.1}, {"branch": 2, "at": "q = (2/19, 1/19, 0)", "equivalent_wavevectors": 12, "frequency_cm-1": 34, "speed_km_per_s": 2.7, "lifetime_ps": 270, "percent_of_heat": 1.8}, {"branch": 1, "at": "q = (1/19, 0, 0)", "equivalent_wavevectors": 6, "frequency_cm-1": 11, "speed_km_per_s": 2.5, "lifetime_ps": 440, "percent_of_heat": 1.8}, {"branch": 3, "at": "q = (1/19, 1/19, 1/3)", "equivalent_wavevectors": 12, "frequency_cm-1": 42, "speed_km_per_s": 4.1, "lifetime_ps": 98, "percent_of_heat": 1.7}], "heat_capacity_weighted_anharmonic_linewidth_percent_of_frequency": 1.1, "cubic_forces_at_classical_thermal_displacements_percent_of_harmonic": 24, "four_phonon_percent_of_heat_carrying_phonons_scattering": 30, "tunnelling_percent_of_conductivity": 0}, "structure": {"cell": {"a": 4.338, "c": 21.234}, "sites": [["Ga", "3a", 0, 0, 0], ["Al", "3a", 0, 0, 0.4997], ["Sb", "3a", 0, 0, 0.1246], ["Sb", "3a", 0, 0, 0.6253]], "relaxed_in": "r²SCAN+rVV10", "starting_structure": "a calculated one from the Materials Project"}, "ground_state": {"method": "r²SCAN+rVV10", "program": "dft", "energy_above_hull_meV_per_atom": 3, "magnetic_order": "none"}, "notes_on_the_results": {"notes": ["The conductivity would be 56% higher without four-phonon scattering, and 1% higher in the relaxation-time approximation.", "Our own correction for the longest sound waves, which phono3py's mesh samples poorly, gives 9% of the conductivity.", "A separate calculation of its harmonic spectrum, by frozen waves, found no imaginary mode at its own wavevectors."]}, "run_times": {"this_property": ["Drawing of randomly displaced supercells: 1 s on 4 vCPUs (AMD EPYC).", "r²SCAN+rVV10 single point, 78 runs: from 5 s (24 atoms, 12 k-points) to 14 s (32 atoms, 18 k-points) on 16 vCPUs (AMD EPYC), summing to 11 min.", "r²SCAN+rVV10 single point, 76 runs: from 8 s (16 atoms, 2×2×2 k-mesh) to 24 s (28 atoms, 8 k-points) on 4 vCPUs, summing to 20 min.", "r²SCAN DFPT permittivity and Born charges with their ground state (4 atoms, 392 k-points, 392-point k-mesh for the density and further k-points of its own for the field's response): 36 s on 16 vCPUs (AMD EPYC).", "phono3py and FourPhonon, phonon Boltzmann transport with three-phonon scattering and randomly sampled four-phonon processes, after a fit of force constants to given forces (4 atoms, 3,249 three-phonon q-points): 2.0 min on 16 vCPUs (AMD EPYC).", "Together these used 5.1 vCPU-hours."]}}